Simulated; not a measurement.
{"formula": "YCuSnTe2Se", "space_group": "Cmcm", "property": "effective masses", "method": {"name": "r²SCAN+rVV10 without spin–orbit coupling or phonons, as the bare bands' conductivity masses, averaged over each edge's carriers at 300 K", "program": "The DFT code and BoltzTraP2 26.3.1", "known_error": "In our tests against HSE06 with spin–orbit coupling, r²SCAN's mean masses were 8% off for the electrons of 12 semiconductors and 13% off for the holes of nine, which were mostly too light."}, "notes": ["A carrier's mass is the harmonic mean over directions.", "The distance to the next band is the least at one k-point, among the states within 0.1 eV of the edge.", "Spin–orbit coupling on its heavy atoms can change the masses markedly.", "Coordinates of k are in the reciprocal axes of the conventional cell.", "The remaining notes are on the crystal's structure and ground state.", "r²SCAN+rVV10 puts Cu's and Ag's filled d levels too high, so such a compound's gap is typically 0.6 to 1.1 eV too narrow, and can close.", "With spin–orbit coupling a gap in r²SCAN+rVV10 is usually too narrow, so it needn't be nearer the real one than the gap without."], "structure": {"cell": {"a": 4.182, "b": 14.206, "c": 10.54}, "sites": [["Y", "4a", 0, 0, 0], ["Cu", "4c", 0, 0.4765, 0.25], ["Sn", "4c", 0, 0.7398, 0.25], ["Te", "8f", 0, 0.3514, 0.067], ["Se", "4c", 0, 0.0752, 0.25]], "relaxed_in": "r²SCAN+rVV10", "starting_structure": "a calculated one from the Open Quantum Materials Database"}, "values": {"electron_mass_mₑ": 0.5, "electron_masses_by_direction_mₑ": {"along b": 0.39, "along a": 0.45, "along c": 0.86}, "electron_density_of_states_mass_mₑ": 1.1, "effective_density_of_conduction_states_at_300_K_per_cm3": 3e+19, "conduction_bottom_at": "zone-boundary point k = (0.5, 0.5, 0)", "distance_to_the_next_conduction_band_eV": 0.18, "hole_mass_mₑ": 0.74, "hole_masses_by_direction_mₑ": {"along b": 0.6, "along a": 0.8, "along c": 0.87}, "hole_density_of_states_mass_mₑ": 0.68, "effective_density_of_valence_states_at_300_K_per_cm3": 1.4e+19, "valence_top_at": "Γ", "distance_to_the_next_valence_band_eV": 0.05}, "ground_state": {"method": "r²SCAN+rVV10", "program": "dft", "energy_above_hull_meV_per_atom": 91, "magnetic_order": "none"}, "run_times": {"this_property": ["r²SCAN+rVV10 single point with band energies, 6 runs (12 atoms, 48 k-points): from 9 s (bands at 42 k-points) to 25 s (bands at 320 k-points) on 16 vCPUs (AMD EPYC), summing to 1.9 min.", "BoltzTraP2, band interpolation and Boltzmann transport (12 atoms, 7 bands, 753 irreducible k-points): 23 s on 4 vCPUs (AMD EPYC).", "Together these used 31 vCPU-minutes."]}}